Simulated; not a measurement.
{"formula": "Mg2RhAg2", "space_group": "Cmmm", "property": "Bader charges", "method": {"name": "r²SCAN, with Bader's analysis of the density", "program": "our DFT code", "known_error": "In our tests on over 100 crystals, our DFT code's and VASP's mean charges of an element differed by 0.01 e in the median, and by about 0.3 e at most, in perchlorates, where our DFT code's match a calculation with all the electrons."}, "notes": ["A Bader charge is not an oxidation state: in a salt it's usually smaller, and in an alloy it also counts how the atoms share the space.", "Our own script averages the atoms' charges, and gives any maximum of the density on a bond between two like atoms of a non-metal or metalloid to those atoms.", "Electrons between the atoms, as in an electride, count as an atom's unless the density has a maximum there."], "values": {"mean_charges_e": {"Mg": 1.57, "Rh": -1.96, "Ag": -0.59}, "mean_basin_volumes_Å3": {"Mg": 5.6, "Rh": 26.6, "Ag": 24.0}}, "structure": {"cell": {"a": 3.173, "b": 17.311, "c": 3.123}, "sites": [["Mg", "4i", 0, 0.084, 0], ["Rh", "2c", 0.5, 0, 0.5], ["Ag", "4j", 0, 0.3158, 0.5]], "relaxed_in": "r²SCAN", "starting_structure": "a calculated one from the Alexandria database"}, "ground_state": {"method": "r²SCAN", "program": "our DFT code", "energy_above_hull_meV_per_atom": 74, "magnetic_order": "none"}, "run_times": {"this_property": ["Our DFT code, r²SCAN single point with Bader charges (5 atoms, 1,056 k-points): 21 s on 4 vCPUs (AMD EPYC)."]}}